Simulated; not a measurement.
{"formula": "C3H4BrCdN3S", "space_group": "P2_1/c", "property": "Bader charges", "method": {"name": "r²SCAN+rVV10, with Bader's analysis of the density", "program": "our DFT code", "known_error": "In our tests on over 100 crystals, our DFT code's and VASP's mean charges of an element differed by 0.01 e in the median, and by about 0.3 e at most, in perchlorates, where our DFT code's match a calculation with all the electrons."}, "notes": ["Sites are numbered by element in the order of the structure's list, and are given only where an element's atoms differ by 0.05 e or more.", "A Bader charge is not an oxidation state: in a salt it's usually smaller, and in an alloy it also counts how the atoms share the space.", "Our own script averages the atoms' charges, and gives any maximum of the density on a bond between two like atoms of a non-metal or metalloid to those atoms.", "The remaining notes are on the crystal's structure and ground state.", "Another structure of this formula may hold other molecules, as an isomer does, and then isn't a form of the same compound.", "The gap in r²SCAN+rVV10 is typically 20 to 30% too narrow, by our tests."], "structure": {"cell": {"a": 11.546, "b": 6.899, "c": 9.78, "beta": 115.22}, "sites": [["Cd", "4e", 0.1191, 0.2422, 0.0263], ["C", "4e", 0.1489, 0.6736, 0.7095], ["C", "4e", 0.286, 0.5954, 0.2426], ["C", "4e", 0.3707, 0.6218, 0.9167], ["N", "4e", 0.0917, 0.6874, 0.1098], ["N", "4e", 0.1781, 0.5424, 0.1311], ["N", "4e", 0.2725, 0.7287, 0.7949], ["H", "4e", 0.3333, 0.4788, 0.9227], ["H", "4e", 0.3736, 0.5125, 0.2871], ["H", "4e", 0.3966, 0.6998, 1.0228], ["H", "4e", 0.4538, 0.6087, 0.8923], ["S", "4e", 0.0694, 0.032, 0.2209], ["Br", "4e", 0.3444, 0.1151, 0.0766]], "relaxed_in": "r²SCAN+rVV10", "starting_structure": "a measured one from the Crystallography Open Database"}, "values": {"mean_charges_e": {"Cd": 1.14, "C": 0.75, "N": -0.99, "H": 0.1, "S": -0.19, "Br": -0.63}, "charges_of_unlike_sites_e": {"C1": 0.83, "C2": 1.1, "C3": 0.31, "N1": -0.8, "N2": -0.83, "N3": -1.33, "H1": 0.09, "H2": 0.17, "H3": 0.07, "H4": 0.08}, "mean_basin_volumes_Å3": {"Cd": 17.9, "C": 8.4, "N": 12.3, "H": 6.3, "S": 27.8, "Br": 42.2}}, "ground_state": {"method": "r²SCAN+rVV10", "program": "our DFT code", "energy_above_hull_meV_per_atom": 236, "magnetic_order": "none"}, "notes_on_the_results": {"notes": ["The remaining notes are on the crystal's structure and ground state.", "Its volume ends 6% smaller than in the measured structure from which it began. The calculation leaves out thermal and zero-point expansion.", "Another structure of this formula, in space group Pbcn, lies 6 meV per atom below the crystal."]}, "run_times": {"this_property": ["Our DFT code, r²SCAN+rVV10 single point with Bader charges (52 atoms, 72 k-points): 37 s on 16 vCPUs (AMD EPYC)."]}}